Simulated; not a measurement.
{"formula": "Cs2GeCl6", "space_group": "Fm-3m", "property": "effective masses", "method": {"name": "r²SCAN+rVV10 without spin–orbit coupling or phonons, as the bare bands' conductivity masses, averaged over each edge's carriers at 300 K", "program": "The DFT code and BoltzTraP2 26.3.1", "known_error": "In our tests against HSE06 with spin–orbit coupling, r²SCAN's mean masses were 8% off for the electrons of 12 semiconductors and 13% off for the holes of nine, which were mostly too light."}, "notes": ["The distance to the next band is the least at one k-point, among the states within 0.1 eV of the edge.", "Spin–orbit coupling splits a degenerate valence top, and in our tests on nine cubic crystals made the holes' density-of-states mass 1.8 times lighter.", "The remaining notes are on the crystal's structure and ground state.", "The gap of a halide in r²SCAN+rVV10 is typically 25 to 35% too narrow, by our tests."], "values": {"electron_mass_mₑ": 0.63, "electron_density_of_states_mass_mₑ": 0.61, "effective_density_of_conduction_states_at_300_K_per_cm3": 1.2e+19, "conduction_bottom_at": "Γ", "distance_to_the_next_conduction_band_eV": 4.26, "hole_mass_mₑ": 2.7, "hole_density_of_states_mass_mₑ": 9.2, "effective_density_of_valence_states_at_300_K_per_cm3": 7e+20, "valence_top_at": "Γ", "distance_to_the_next_valence_band_eV": 0.0}, "structure": {"cell": {"a": 10.147}, "sites": [["Cs", "8c", 0.25, 0.25, 0.25], ["Ge", "4a", 0, 0, 0], ["Cl", "24e", 0.2281, 0, 0]], "relaxed_in": "r²SCAN+rVV10", "starting_structure": "a measured one from the Crystallography Open Database"}, "ground_state": {"method": "r²SCAN+rVV10", "program": "dft", "energy_above_hull_meV_per_atom": 0, "magnetic_order": "none"}, "notes_on_the_results": {"notes": ["Three bands meet at the valence top."]}, "run_times": {"this_property": ["r²SCAN+rVV10 single point with band energies (9 atoms, 4×4×4 k-mesh, bands at 16 k-points): 7 s on 4 vCPUs (AMD EPYC).", "r²SCAN+rVV10 single point with band energies, 4 runs (9 atoms, 4×4×4 k-mesh): from 4 s (bands at 84 k-points) to 11 s (bands at 320 k-points) on 16 vCPUs (AMD EPYC), summing to 27 s.", "BoltzTraP2, band interpolation and Boltzmann transport (9 atoms, 7 bands, 177 irreducible k-points): 4 s on 4 vCPUs (AMD EPYC).", "Together these used 7.9 vCPU-minutes."]}}